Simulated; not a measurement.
{"formula": "Cr3C2", "space_group": "Pnma", "property": "relaxed structure and ground state", "method": {"name": "vdW-DF-cx", "program": "VASP 6.6.1", "in_general": "The crystal is relaxed with density functional theory in VASP, a plane-wave PAW code, using vdW-DF-cx, a nonlocal van der Waals functional, with spin. DFT starts from a learned potential's guess (PET-MAD or PET-OMat) where that lies near the starting structure, and from the starting structure too where the guess goes far. A few collinear magnetic orders are tried wherever a moment survives, and the relaxation keeps the starting symmetry unless such an order lowers it. All this is at 0 K, for perfectly ordered crystals, without zero-point energy, spin–orbit coupling or a Hubbard U. VASP gives the energies, forces and stresses, and our own optimiser moves the atoms and the cell, with the stress corrected for the finite cutoff."}, "structure": {"cell": {"a": 5.436, "b": 2.771, "c": 11.374}, "sites": [["Cr", "4c", 0.0132, 0.25, 0.0972], ["Cr", "4c", 0.1868, 0.25, 0.7264], ["Cr", "4c", 0.3679, 0.25, 0.9317], ["C", "4c", 0.0964, 0.25, 0.2974], ["C", "4c", 0.2396, 0.25, 0.5486]], "relaxed_in": "vdW-DF-cx", "starting_structure": "a measured one from the Crystallography Open Database", "before_relaxation": {"space_group": "Pnma", "cell": {"a": 5.533, "b": 2.829, "c": 11.472}, "sites": [["Cr", "4c", 0.0163, 0.25, 0.0983], ["Cr", "4c", 0.1808, 0.25, 0.7265], ["Cr", "4c", 0.3691, 0.25, 0.9313], ["C", "4c", 0.0993, 0.25, 0.2939], ["C", "4c", 0.2404, 0.25, 0.5469]]}}, "values": {"volume_Å3_per_atom": 8.57, "density_g_per_cm3": 6.98, "formation_energy_eV_per_atom": -0.221, "band_gap_eV": 0.0, "magnetic_order": "none"}, "measured": ["Measured at an unlisted temperature: a = 5.533 Å, b = 2.829 Å and c = 11.472 Å (Acta Chemica Scandinavica, 1969; COD 9009906). The relaxed volume is 4.6% smaller. In the measured cell, the relaxed fractional coordinates put every atom within 0.05 Å of its measured place."], "notes_on_the_results": {"notes": ["Relaxed Cr₃C₂: space group Pnma, 20 atoms in the primitive cell, 8.57 Å³ per atom, 6.98 g/cm³", "Neighbours: Cr1 has 5 C at 2.01 to 2.56 Å and 11 Cr at 2.51 to 2.77 Å. Cr2 has 5 C (2 at 1.99, 1 at 2.04 and 2 at 2.09 Å) and 10 Cr at 2.50 to 2.77 Å. Cr3 has 5 C (2 at 2.01, 1 at 2.03 and 2 at 2.07 Å) and 9 Cr at 2.50 to 2.77 Å. C1 has 8 Cr at 1.99 to 2.56 Å. C2 has 7 Cr at 2.01 to 2.23 Å.", "Formation energy: −0.221 eV per atom, from antiferromagnetic bcc Cr (space group Im-3m) and graphite (space group P6_3/mmc).", "Magnetism: no moments. No lower state came from starting with parallel or opposed spins.", "Band gap (vdW-DF-cx): none, so it is a metal. The density of states at the Fermi level, averaged over about 0.1 eV, is 0.75 per eV per atom."]}, "run_times": {"this_calculation": ["VASP, vdW-DF-cx single point, 31 runs: from 1.8 min (20 atoms, 128 k-points, light settings) to 28 min (40 atoms, 80 k-points, spin-polarised, light settings) on 32 vCPUs, summing to 4.0 h.", "The learned potential PET-OMat, finite-difference Hessian to precondition DFT's relaxation, 4 runs (20 atoms): 9 to 10 s each on 4 vCPUs (Intel Xeon), summing to 38 s.", "VASP, vdW-DF-cx relaxation, 4 runs (20 atoms): from 9.7 min (288 k-points, 3 steps) to 60 min (108 k-points, spin-polarised, 9 steps) on 32 vCPUs, summing to 2.0 h.", "VASP, vdW-DF-cx single point with band energies (20 atoms, 288 k-points, bands at 145 k-points): 10 min on 32 vCPUs (AMD EPYC).", "Together these used 198 vCPU-hours."]}}